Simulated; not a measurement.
{"formula": "Na5TaS4Br2", "space_group": "Amm2", "property": "relaxed structure and formation energy", "method": {"name": "r²SCAN+rVV10", "program": "dft"}, "notes": ["A learned potential took the relaxation's first steps, and DFT finished it. No distortion of lower symmetry was looked for, except any that an order of spins or orbitals brings, so the crystal may be unstable against one.", "The values with spin–orbit coupling rest on a further run, with no atom moved. All the others leave it out.", "The hull is built from a list of measured and predicted phases of these elements, in the same method. Most of those were relaxed by a learned potential and then loosely by DFT, which in a few left the potential's cell as it was.", "In our tests the cohesive energies of 22 transition metals missed by 0.4 eV per atom on average, and a compound carries its elements' errors in proportion.", "A label such as Na1 counts that element's sites, in the structure's order.", "The formation energy is relative to bcc Na, bcc Ta, orthorhombic S₈ and solid Br₂.", "Our list of phases has no other structure of this formula, so none was compared.", "The gap in r²SCAN+rVV10 is typically 20 to 30% too narrow, by our tests."], "structure": {"cell": {"a": 8.305, "b": 11.003, "c": 6.88}, "sites": [["Na", "2a", 0, 0, 0], ["Na", "8f", 0.2633, 0.1927, 0.4762], ["Ta", "2b", 0.5, 0, -0.0042], ["S", "4c", 0.2814, 0, 0.1954], ["S", "4e", 0.5, 0.1649, 0.7944], ["Br", "4d", 0, 0.1919, 0.7386]], "relaxed_in": "r²SCAN+rVV10", "before_relaxation": {"source": "a calculated one from the Alexandria database", "space_group": "Amm2", "cell": {"a": 8.398, "b": 11.341, "c": 6.979}, "sites": [["Na", "2a", 0, 0, 0], ["Na", "8f", 0.2632, 0.192, 0.4771], ["Ta", "2b", 0.5, 0, 0.0049], ["S", "4c", 0.2818, 0, 0.2013], ["S", "4e", 0.5, 0.162, 0.8062], ["Br", "4d", 0, 0.1911, 0.7412]]}}, "values": {"formation_energy_eV_per_atom": -1.447, "energy_above_hull_meV_per_atom": 46, "cohesive_energy_eV_per_atom": 3.89, "band_gap_eV": 2.97, "gap_is_direct": false, "least_direct_gap_eV": 3.0, "density_g_per_cm3": 3.08, "volume_Å3_per_atom": 26.2, "magnetic_order": "none", "formation_energy_with_spin_orbit_eV_per_atom": -1.445, "band_gap_with_spin_orbit_eV": 2.96, "least_direct_gap_with_spin_orbit_eV": 2.98, "dimensions_of_bonding": 3, "is_polar": true, "nearest_neighbours_Å": {"Ta–S": 2.28, "Na–S": 2.7, "Na–Br": 2.77}, "neighbours": {"Na1": "2 S at 2.70 Å and 2 Br at 2.77 Å [NaS₂Br₂ tetrahedron, angles 99 to 120°]", "Na2": "3 S (1 at 2.81, 1 at 2.87 and 1 at 2.96 Å) and 2 Br at 2.84 and 3.01 Å [distorted NaS₃Br₂ square pyramid]", "Ta": "4 S at 2.28 Å [TaS₄ tetrahedron, angles 105 to 111°]", "S1": "1 Ta at 2.28 Å and 3 Na (1 at 2.70 and 2 at 2.87 Å)", "S2": "1 Ta at 2.28 Å and 4 Na (2 at 2.81 and 2 at 2.96 Å)", "Br": "5 Na (1 at 2.77, 2 at 2.84 and 2 at 3.01 Å)"}, "shortest_distances_of_other_pairs_Å": {"Na–Na": 3.66, "Na–Ta": 3.91}, "lowest_mixture_of_other_formulas": [{"formula": "Na3TaS4", "space_group": "Fdd2", "share_of_atoms": 0.667, "formation_energy_eV_per_atom": -1.339, "structure_is_from": "the Materials Project"}, {"formula": "NaBr", "space_group": "Fm-3m", "share_of_atoms": 0.333, "formation_energy_eV_per_atom": -1.8, "structure_is_from": "the Materials Project"}], "energy_above_that_mixture_meV_per_atom": 46}, "notes_on_the_results": {"notes": ["Through its 2 S and 2 Br, Na1 shares corners with 12 Na (Na–Br/S–Na 88 to 115°) and 2 Ta. Through its 3 S and 2 Br, Na2 shares edges with 4 Na, and corners with 8 Na (Na–Br/S–Na 88 to 155°) and 3 Ta. Through its 4 S, Ta shares corners with 14 Na.", "No moments survive from a start with parallel spins.", "The band gap is indirect, from the zone-boundary point k = (0.5, 1, 0) to the zone-boundary point k = (0, 1, 0). The least direct gap lies at the zone-boundary point k = (0, 1, 0). Here k is in the reciprocal axes of the conventional cell."], "on_the_method": {"known_error": "On compounds with a large volume per atom in our tests, it missed measured formation enthalpies by 0.06 eV per atom and volumes by 1.7% on average. Its competing phases and elements may have used any of our builds. Put on one zero, their energies agreed within 0.13 meV per atom in nine of ten, but about one magnetic run in fifty ended in another state."}}, "run_times": {"relaxation_and_ground_state": ["The learned potential PET-MAD, first guess at the structure, which DFT may not use (12 atoms): 13 s on 4 vCPUs (AMD EPYC).", "r²SCAN+rVV10 single point, 3 runs (12 atoms): from 16 s (3×3×3 k-mesh) to 39 s (144 k-points) on 4 vCPUs (Intel Xeon), summing to 74 s.", "r²SCAN+rVV10 relaxation (12 atoms, 36 k-points, 5 steps): 14 s on 16 vCPUs (Intel Xeon).", "r²SCAN+rVV10 single point with band energies (12 atoms, 36 k-points, bands at 57 k-points): 6 s on 16 vCPUs (AMD EPYC).", "r²SCAN+rVV10 single point with band energies, 2 runs (12 atoms, 36 k-points): 22 s (bands at 7 k-points) and 24 s (bands at 15 k-points) on 4 vCPUs (Intel Xeon).", "r²SCAN+rVV10+SOC single point with band energies (12 atoms, 3×3×3 k-mesh, bands at 12 k-points): 14 s on 16 vCPUs (Intel Xeon).", "Together these used 18 vCPU-minutes."]}}